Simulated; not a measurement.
{"film": "amorphous In–W oxide (In:W = 14:1)", "defect": "one added H", "series": "Added H atoms in amorphous In–W oxide (In:W = 14:1), from site to site", "method": "Plane-wave PAW DFT in our DFT code, at the one k-point (¼, ¼, ¼) and at the film's own fixed lattice. r²SCAN found the structures, with the middle of a smooth cutoff at 330 eV in the searches and then at 540 eV. HSE06, DD-PBE0 and HISS are single points at those structures, at 510 eV. DD-PBE0 has 1/ε∞ = 0.24 of exact exchange, by the film's calculated ε∞, and HISS is a double range-separated hybrid. An even number of electrons was relaxed without spin, and then tested for a lower magnetic state in r²SCAN, but in the hybrids' single points only at saddles with a narrow gap, and where W has about a fifth or more of r²SCAN's highest filled level. \"HSE06, relaxed\" is no single point, but has each structure converged again in HSE06. At each charge DFT relaxed starting structures about the site, and for a full shell that stayed there a learned potential proposed more. The lowest form at the site was taken, which needn't be the lowest in the cell. Where hops were searched, it then settled, step by step, into any lower minimum that it reaches with its electrons kept, either over less than 0.2 eV or, if that minimum is no hop away, by a way no higher than its lowest hop. Values are for the settled form unless they say otherwise. No search was made for single electrons on one or two W ions, which r²SCAN may not hold. H was searched throughout one sphere, of radius 3.5 Å about an O, so its forms lie at different places. At +1 it's a hydroxyl. At −1 it was searched as H⁻ on metal, and separately as a hydroxyl beside two electrons that metals trap within 4.2 Å of the H, and a level takes the lower of those in each method unless it says otherwise. That second search mostly began by drawing two metals together as the O between them made way, or by making room for a lone pair on any Sn, Sb or Ge. It had no learned potential, hops or settling, so how fast its form arises is unknown, and charge 0 wasn't started from it. A hop moves an O or H by over 1.5 Å to another site, or changes what an H is bonded to. It keeps any trapped electrons at every minimum and saddle on its way, and in r²SCAN has a barrier back of at least 0.15 eV. Its barrier is r²SCAN's highest saddle over the start, with no zero-point energy or correction for images. Where it has several, those within 0.1 eV of that one were tested too, and some lower ones, as where its prefactor is large. Its rate adds the waiting time over any of them that lengthens the wait by a quarter or more in some method. An untested one may still be the slowest. A rate is along that one way, and counts no time in any minimum but the start. A hop's end may fall further. A single hop may be undone, so these aren't the activation energies of diffusion. Climbing-image nudged elastic bands (NEBs) ran towards the likeliest neighbouring minima. A saddle was sought at each hump, and any that converged was relaxed down both sides, until saddles, or NEBs with no hump, joined the two ends, or a few rounds had run. The lowest hops found are given, with each sort of end in turn. Rates are from harmonic transition-state theory with quantum modes and no thermal expansion, times Skodje and Truhlar's tunnelling factor for a parabolic barrier. A prefactor is one saddle's rate divided by exp(−barrier/kT), so it includes the zero-point energy, which the barrier leaves out. Every method's rate has r²SCAN's prefactor, in which any other mode within 15 cm⁻¹ of zero counts as 15. The modes are the whole cell's, at the lower cutoff. Structures and charges are r²SCAN's. A metal counts as bonded to O and to H within 2.65 and 2.45 Å for In and 2.55 and 2.25 Å for W. A bond to O is broken or made if it passes that by 0.15 Å on both sides. Coordinates are in Å from the O, the vacant site, the H or the middle of two H.", "film's_making": "The film is modelled by 6 cubic and periodic cells of 156 atoms, with no surface and no hydrogen of their own. They're fully oxidised (In at +3, W at +6), so no cation dopes them, and they have no carriers. A learned potential cooled each from a melt, at 30 K/ps from 1,900 to 700 K, at no pressure. Its cations began mixed at random, and cells so small can't show whether they would separate. 1 more of this film's cells was dropped for beginning to crystallise. r²SCAN relaxed the cells to zero pressure, though a cube keeps a shear stress, mostly of 1 to 2 GPa, and aged them: it put a vacancy (neutral, and +2) or a proton at each O, or a hydride beside each metal atom, relaxed, undid that and relaxed again, and kept forms that were over 0.04 eV lower with no O–O or metal–metal bond. A wider search can still find lower ones. A sputtered or ALD film isn't made so, and its structure may differ.", "known_errors": "A random sample of defects was repeated, across some tens of amorphous oxides of In or Sn with various other cations. At the same structures, 55 r²SCAN barriers differed in VASP by 0.04 eV (root mean square; 5% of their mean). Against the RPA at the same structures, 227 barriers differed by 14% of their mean in r²SCAN, 8% in HSE06, 7% in DD-PBE0 and 18% in HISS (root mean squares). On average r²SCAN's were 7% lower, and HISS's 7% higher. The following tests are of the same methods in amorphous In–Ga–Zn oxides, and not in this film. At 34 sites r²SCAN's search was repeated with twice the effort and another seed. Of their 50 lowest barriers, 37 stayed within 0.05 eV. The rest moved by a median of 24%, and three several-fold, mostly as the defect began in another form. At the full cutoff and with opposite finite differences, 12 hops' r²SCAN prefactors moved by 0.08 of a decade (root mean square; 20%), but the harmonic approximation itself wasn't tested. Converged again in cells eight times as large, in r²SCAN at the lower cutoff, 61 barriers moved by 0.10 eV (root mean square; 12% of their mean), and most where the defect rearranges the film widely. Nine more had saddles whose filled level lay over r²SCAN's conduction edge or within 0.3 eV of it, and at least four of those ionised. Even with their electrons kept at the defect, the nine fell by 25% on average (17% in HSE06 at those structures), and two by over 75%. ", "lab_check": "Nothing that this method gives for defects in this film has been checked against measurements. Against six measured amorphous oxides with Sn or Mg, HSE06's gaps were on average 31% too narrow, and HISS's and DD-PBE0's 12 and 15% off (root mean squares). What follows is of the same method in oxides of In, Ga and Zn alone. We found no measurement of single hops in a film, or of H⁻'s, so only H⁺'s long-range diffusion was tested. For H⁺ in crystalline In₂O₃, HSE06's diffusivity at 450 °C was 6 times the measured one, within our bar of 30 times, but its activation energy was 44% (0.21 eV) too high, which misses our bar of 25%. In amorphous InGaZnO₄, HSE06's diffusivity (a geometric mean of eight cells) was off from four measured ones by a factor of 12 (from the logarithms' root mean square), within the bar of 30, being about 12 times too low at 100 °C and 19 times too high at 400. Its activation energy was 54% (0.44 eV) over the slope through those four, which misses the bar of 25%, and the other methods' were 46 to 68% over. The search was widened after the first comparison, in which HSE06 had a factor of 14 and 61%. The four are from one study, by way of a later paper's figure, of films rich in H whose ratio we took to be 1:1:1, and don't lie on one line: deuterium's slope up to 200 °C is 0.89 eV, and H's from 300 °C is 1.29. In crystalline ZnO, where we set no bar as measured slopes disagree, HSE06's diffusivity at 300 °C was about 85 times two measured ones, which traps may lower. Models of films' anneals and transistors' drift that were built on like calculations have missed their tests against measurements.", "cell": {"atoms": "In56 W4 O96", "side_Å": 12.8, "film's_density_g/cm³": 7.04}, "site": "cell 3, site 94, an O that was chosen at random, apart from its cell's others", "charges": [{"charge": "+1", "start": {"hydrogen_is": "a hydroxyl", "hydrogen": [{"nearest_O_Å": 0.972, "next_O_Å": 2.18, "between_those_O_Å": 2.99, "nearest_O's_metals": "In at 2.19 Å (6 O), In at 2.22 Å (6 O), In at 2.62 Å (6 O)", "Bader_charge_e": 0.6}]}, "search": "17 relaxations at neighbouring places, 30 NEBs and 34 saddles", "hops": [{"hop": "the proton moves to another O", "saddles_on_the_way": 1, "H_moves_Å": [1.55], "film's_change": {"furthest_move": "O by 0.74 Å", "move_over_0.5_Å": "4 O", "bonds_broken": "6 In–O", "bonds_made": "5 In–O"}, "saddle": {"its_unstable_mode_moves_most": "H", "hydrogen": [{"nearest_O_Å": 1.238, "next_O_Å": 1.25, "between_those_O_Å": 2.44, "nearest_O's_metals": "In at 2.13 Å (5 O), In at 2.18 Å (6 O), In at 2.41 Å (6 O)", "Bader_charge_e": 0.6}], "atoms_within_3.5_Å_of_the_moving_H_xyz": "H 0.00 0.00 0.00; O 0.17 0.50 1.12; O -0.66 -0.53 -0.93; In -1.79 -0.43 1.25; In -0.87 1.25 -2.25; O 2.44 -1.39 0.48; In 1.78 -0.37 2.20; O -0.46 2.89 -0.76; O -2.51 1.56 0.98; In -0.78 2.68 1.48; In -0.25 -2.43 -2.02; O -1.53 -2.35 1.83; O -2.81 0.98 -1.75; O 0.61 -3.42 -0.15", "imaginary_wavenumber_cm⁻¹": 1197}, "end": {"hydrogen_is": "a hydroxyl", "hydrogen": [{"nearest_O_Å": 0.972, "next_O_Å": 2.33, "between_those_O_Å": 2.92, "nearest_O's_metals": "In at 2.21 Å (5 O), In at 2.24 Å (6 O), In at 2.47 Å (6 O)", "Bader_charge_e": 0.58}]}, "end_over_the_start_eV": {"r²SCAN": 0.11, "HSE06": 0.08, "DD-PBE0": 0.09, "HISS": 0.06, "HSE06, relaxed": 0.1}, "barrier_eV": {"r²SCAN": 0.6, "HSE06": 0.59, "DD-PBE0": 0.6, "HISS": 0.65, "HSE06, relaxed": 0.62}, "barrier's_range_across_methods": {"eV": 0.06, "percent_of_their_mean": 10}, "repeats": [{"method": "r²SCAN in VASP 6.6.1, with its usual PAW potentials (In_d, W_sv, O and H), at 600 eV and at the same k-point and structures. Where a filled level lies within 0.5 eV of the conduction edge, the lower of a singlet and a triplet is taken. A charged cell's PBEsol start warns of BRMIX, as it begins from neutral atoms.", "barrier_eV": 0.58}], "zero-point_change_eV": -0.11, "rates": {"100 °C": {"prefactor_THz": 230.0, "log10_of_the_rate_per_second": {"r²SCAN": 6.2, "HSE06": 6.4, "DD-PBE0": 6.3, "HISS": 5.6, "HSE06, relaxed": 6.0}, "range_in_decades": 0.8, "H's_rate_over_D's": 6.9}, "250 °C": {"prefactor_THz": 48.0, "log10_of_the_rate_per_second": {"r²SCAN": 7.9, "HSE06": 8.0, "DD-PBE0": 7.9, "HISS": 7.4, "HSE06, relaxed": 7.7}, "range_in_decades": 0.6, "H's_rate_over_D's": 3.6}, "400 °C": {"prefactor_THz": 23.0, "log10_of_the_rate_per_second": {"r²SCAN": 8.8, "HSE06": 8.9, "DD-PBE0": 8.9, "HISS": 8.5, "HSE06, relaxed": 8.7}, "range_in_decades": 0.4, "H's_rate_over_D's": 2.7}}}, {"hop": "the proton moves to another O", "saddles_on_the_way": 1, "H_moves_Å": [1.85], "film's_change": {"furthest_move": "O by 0.77 Å", "move_over_0.5_Å": "5 O and 1 In", "bonds_broken": "7 In–O", "bonds_made": "4 In–O"}, "saddle": {"its_unstable_mode_moves_most": "H", "hydrogen": [{"nearest_O_Å": 1.199, "next_O_Å": 1.27, "between_those_O_Å": 2.43, "nearest_O's_metals": "In at 2.11 Å (5 O), In at 2.11 Å (6 O), In at 2.47 Å (6 O)", "Bader_charge_e": 0.61}], "atoms_within_3.5_Å_of_the_moving_H_xyz": "H 0.00 0.00 0.00; O 0.39 0.65 -0.93; O -0.79 -0.55 0.83; In -1.19 1.90 -0.31; In -0.40 -2.51 0.10; O 1.75 -2.15 0.06; In 2.32 1.47 -1.20; O 3.01 0.14 0.36; O -0.91 -2.15 -1.99; In -0.51 -0.35 -3.01; O -2.03 0.89 -2.14; O -2.81 1.14 0.61; In -1.49 -0.12 2.87; In -3.15 -0.88 0.40", "imaginary_wavenumber_cm⁻¹": 1043}, "end": {"hydrogen_is": "a hydroxyl", "hydrogen": [{"nearest_O_Å": 0.975, "next_O_Å": 2.18, "between_those_O_Å": 2.71, "nearest_O's_metals": "In at 2.15 Å (5 O), In at 2.17 Å (6 O), In at 2.55 Å (6 O)", "Bader_charge_e": 0.6}]}, "end_over_the_start_eV": {"r²SCAN": 0.28, "HSE06": 0.19, "DD-PBE0": 0.2, "HISS": 0.11, "HSE06, relaxed": 0.21}, "barrier_eV": {"r²SCAN": 0.74, "HSE06": 0.6, "DD-PBE0": 0.62, "HISS": 0.57, "HSE06, relaxed": 0.62}, "barrier's_range_across_methods": {"eV": 0.18, "percent_of_their_mean": 28}, "zero-point_change_eV": -0.07, "rates": {"100 °C": {"prefactor_THz": 12.0, "log10_of_the_rate_per_second": {"r²SCAN": 3.0, "HSE06": 5.0, "DD-PBE0": 4.7, "HISS": 5.4, "HSE06, relaxed": 4.7}, "range_in_decades": 2.4, "H's_rate_over_D's": 5.7}, "250 °C": {"prefactor_THz": 3.5, "log10_of_the_rate_per_second": {"r²SCAN": 5.4, "HSE06": 6.8, "DD-PBE0": 6.6, "HISS": 7.1, "HSE06, relaxed": 6.6}, "range_in_decades": 1.7, "H's_rate_over_D's": 3.3}, "400 °C": {"prefactor_THz": 1.9, "log10_of_the_rate_per_second": {"r²SCAN": 6.7, "HSE06": 7.8, "DD-PBE0": 7.7, "HISS": 8.0, "HSE06, relaxed": 7.6}, "range_in_decades": 1.3, "H's_rate_over_D's": 2.6}}}, {"hop": "the proton moves to another O", "saddles_on_the_way": 1, "H_moves_Å": [1.97], "film's_change": {"furthest_move": "O by 0.77 Å", "move_over_0.5_Å": "3 O", "bonds_broken": "3 In–O", "bonds_made": "2 In–O"}, "saddle": {"its_unstable_mode_moves_most": "H", "hydrogen": [{"nearest_O_Å": 1.091, "next_O_Å": 1.45, "between_those_O_Å": 2.53, "nearest_O's_metals": "W at 1.94 Å (6 O), In at 2.19 Å (5 O)", "Bader_charge_e": 0.64}], "atoms_within_3.5_Å_of_the_moving_H_xyz": "H 0.00 0.00 0.00; O 0.89 -0.37 0.52; O -1.28 0.25 -0.63; O 0.92 -1.37 -1.97; W 1.53 -2.10 -0.07; O -0.77 1.70 1.86; O -0.35 -2.64 0.02; In 0.89 0.62 2.48; In -1.20 -1.57 -1.85; In -2.45 0.59 1.29; O 2.12 0.98 -1.65; In -1.53 2.07 -1.80; O -2.36 -1.32 2.00; O 0.37 -1.48 3.11", "imaginary_wavenumber_cm⁻¹": 235}, "end": {"hydrogen_is": "a hydroxyl", "hydrogen": [{"nearest_O_Å": 0.994, "next_O_Å": 1.66, "between_those_O_Å": 2.61, "nearest_O's_metals": "W at 2.01 Å (6 O), In at 2.15 Å (5 O)", "Bader_charge_e": 0.65}]}, "end_over_the_start_eV": {"r²SCAN": 0.41, "HSE06": 0.35, "DD-PBE0": 0.36, "HISS": 0.3, "HSE06, relaxed": 0.36}, "barrier_eV": {"r²SCAN": 0.88, "HSE06": 0.88, "DD-PBE0": 0.89, "HISS": 0.93, "HSE06, relaxed": 0.91}, "barrier's_range_across_methods": {"eV": 0.06, "percent_of_their_mean": 6}, "zero-point_change_eV": -0.07, "rates": {"100 °C": {"prefactor_THz": 37.0, "log10_of_the_rate_per_second": {"r²SCAN": 1.7, "HSE06": 1.6, "DD-PBE0": 1.6, "HISS": 1.0, "HSE06, relaxed": 1.3}, "range_in_decades": 0.8, "H's_rate_over_D's": 2.2}, "250 °C": {"prefactor_THz": 18.0, "log10_of_the_rate_per_second": {"r²SCAN": 4.8, "HSE06": 4.8, "DD-PBE0": 4.7, "HISS": 4.3, "HSE06, relaxed": 4.5}, "range_in_decades": 0.5, "H's_rate_over_D's": 1.8}, "400 °C": {"prefactor_THz": 12.0, "log10_of_the_rate_per_second": {"r²SCAN": 6.5, "HSE06": 6.5, "DD-PBE0": 6.4, "HISS": 6.1, "HSE06, relaxed": 6.3}, "range_in_decades": 0.4, "H's_rate_over_D's": 1.6}}}]}, {"charge": "−1", "start": {"hydrogen_is": "H on metal", "hydrogen": [{"nearest_O_Å": 2.558, "its_metals": "In at 1.90 Å (4 O), In at 1.98 Å (5 O)", "Bader_charge_e": -0.42}]}, "search": "22 relaxations at neighbouring places, 16 NEBs and 15 saddles", "ionising": "It can give electrons to the conduction band, as it becomes a hydroxyl. In r²SCAN the lowest such way found has its top 1.23 eV over the start. That is only an upper bound, and has no rate, since the band lies well over its true edge at this k-point. That way is lower than any hop that was found at this charge, so in r²SCAN it would probably ionise first.", "hops": [{"hop": "H moves among the metals", "saddles_on_the_way": 1, "H_moves_Å": [3.49], "film's_change": {"furthest_move": "In by 0.94 Å", "move_over_0.5_Å": "5 In and 7 O", "bonds_broken": "10 In–O", "bonds_made": "7 In–O"}, "saddle": {"its_unstable_mode_moves_most": "H", "hydrogen": [{"nearest_O_Å": 2.352, "its_metals": "In at 2.14 Å (5 O), In at 2.23 Å (5 O)", "Bader_charge_e": -0.44}], "atoms_within_3.5_Å_of_the_moving_H_xyz": "H 0.00 0.00 0.00; In -1.05 1.86 -0.14; In 2.03 0.30 0.87; O 0.84 1.98 0.95; O 0.06 -1.55 -2.09; O 0.66 -0.61 2.70; O -0.48 1.84 -2.14; O -0.40 -2.81 0.60; In -1.04 -1.76 2.34; O -1.73 1.98 1.99; In -0.54 0.12 -3.26; O -2.77 -0.82 1.74; In 0.21 1.53 3.01", "imaginary_wavenumber_cm⁻¹": 490}, "end": {"hydrogen_is": "H on metal", "hydrogen": [{"nearest_O_Å": 2.45, "its_metals": "In at 1.79 Å (5 O), In at 2.33 Å (5 O)", "Bader_charge_e": -0.39}]}, "end_over_the_start_eV": {"r²SCAN": 0.36, "HSE06": 0.31, "DD-PBE0": 0.31, "HISS": 0.36, "HSE06, relaxed": 0.31}, "barrier_eV": {"r²SCAN": 1.42, "HSE06": 1.43, "DD-PBE0": 1.43, "HISS": 1.6, "HSE06, relaxed": 1.43}, "barrier's_range_across_methods": {"eV": 0.18, "percent_of_their_mean": 12}, "repeats": [{"method": "r²SCAN in VASP 6.6.1, with its usual PAW potentials (In_d, W_sv, O and H), at 600 eV and at the same k-point and structures. Where a filled level lies within 0.5 eV of the conduction edge, the lower of a singlet and a triplet is taken. A charged cell's PBEsol start warns of BRMIX, as it begins from neutral atoms.", "barrier_eV": 1.44}], "zero-point_change_eV": -0.08, "rates": {"100 °C": {"prefactor_THz": 1200.0, "log10_of_the_rate_per_second": {"r²SCAN": -4.1, "HSE06": -4.2, "DD-PBE0": -4.2, "HISS": -6.5, "HSE06, relaxed": -4.3}, "range_in_decades": 2.4, "H's_rate_over_D's": 2.0}, "250 °C": {"prefactor_THz": 810.0, "log10_of_the_rate_per_second": {"r²SCAN": 1.2, "HSE06": 1.2, "DD-PBE0": 1.2, "HISS": -0.5, "HSE06, relaxed": 1.1}, "range_in_decades": 1.7, "H's_rate_over_D's": 1.7}, "400 °C": {"prefactor_THz": 670.0, "log10_of_the_rate_per_second": {"r²SCAN": 4.2, "HSE06": 4.2, "DD-PBE0": 4.2, "HISS": 2.8, "HSE06, relaxed": 4.1}, "range_in_decades": 1.3, "H's_rate_over_D's": 1.5}}}]}], "note_on_the_runs": "A run of rough relaxations has up to four, with the time of all and the steps of the longest.", "run_times": ["rough r²SCAN relaxations of a search, in our DFT code, 11 runs (157 atoms): 121 to 1,095 s each on 4 vCPUs (AMD EPYC, Intel Xeon).", "rough r²SCAN bands, with their saddles and descents, in our DFT code, 41 runs (157 atoms): 244 to 4,927 s each on 4 vCPUs (AMD EPYC, Intel Xeon).", "rough r²SCAN bands, with their saddles and descents, in our DFT code, 5 runs (157 atoms): 14 to 96 s each on one H100.", "r²SCAN saddle search and single point, in our DFT code, 5 runs (157 atoms): 365 to 1,051 s each on 8 vCPUs (AMD EPYC, Intel Xeon).", "single points in HSE06, DD-PBE0, HISS, with the search for lower states, in our DFT code, 8 runs (157 atoms): 45 to 61 s each on one H100.", "HSE06 saddle search and single point, in our DFT code, 4 runs (157 atoms): 34 to 36 s each on one H100.", "r²SCAN relaxation and single point, in our DFT code, 4 runs (157 atoms): 208 to 923 s each on 8 vCPUs (AMD EPYC, Intel Xeon).", "HSE06 relaxation and single point, in our DFT code, 4 runs (157 atoms): 24 to 39 s each on one H100.", "the whole cell's rough r²SCAN force constants, by finite differences, in our DFT code, 6 runs (157 atoms): 166 to 222 s each on one H100."]}